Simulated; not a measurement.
{"formula": "SrNbP", "space_group": "P4/nmm", "property": "one free layer's structure and bands, and the energy to peel it off the crystal", "method": {"name": "r²SCAN+rVV10", "program": "dft", "known_error": "Layers with moments or a Hubbard U are all but untested against measurement, and in our tests of r²SCAN+rVV10 on others its exfoliation energies lay within the wide scatter of measurements for three crystals and 35% under the one measurement for a fourth, and of gapless layers only graphene has been compared, whose work function it put 0.3 eV too low."}, "notes": ["The layer's values leave out spin–orbit coupling.", "r²SCAN can give a metal moments that the real one lacks, so the layer's may be false, and so may the bands that it has with them.", "The layer was relaxed with about 14 Å of vacuum between its images, keeping its symmetry, and wasn't tested for distortions or unstable vibrations. Its cell is converged to about 0.3% by its stress, with any steps made between relaxations in fixed cells.", "The space group and the ground state are the bulk crystal's, as are the sizes of the errors in the later notes, though their warnings about the method hold for the layer too."], "caution": "Some of these results are doubtful; see the notes after them.", "structure": {"free_layer": {"layer_group_in_its_standard_setting": "p4/nmm", "cell": {"a": 3.944, "b": 3.944, "gamma": 90.0}, "columns": ["element", "x", "y", "height_Å"], "atoms": [["Sr", 0.5, 0.5, -3.036], ["Sr", 0.0, 0.0, 3.036], ["Nb", 0.0, 0.5, 0.0], ["Nb", 0.5, 0.0, 0.0], ["P", 0.0, 0.0, -1.721], ["P", 0.5, 0.5, 1.721]], "relaxed_in": "r²SCAN+rVV10"}, "bulk_crystal": {"origin_choice": 2, "cell": {"a": 3.921, "c": 10.147}, "sites": [["Sr", "2c", 0.25, 0.25, 0.3077], ["Nb", "2a", 0.75, 0.25, 0], ["P", "2c", 0.25, 0.25, 0.8297]], "relaxed_in": "r²SCAN+rVV10", "starting_structure": "a calculated one from the Open Quantum Materials Database"}}, "values": {"exfoliation_energy_meV_per_Å2": 57.5, "exfoliation_energy_meV_per_atom": 147, "layer_band_gap_eV": 0.0, "layer_states_at_fermi_level_per_eV_per_atom": 0.35, "layer_work_function_eV": 3.25, "layer_magnetic_order": "ferromagnetic", "layer_net_moment_μB_per_formula_unit": 0.49, "layer_thickness_between_outermost_nuclei_Å": 6.07, "layer_strain_when_freed_percent": 0.6, "layer_spacing_in_the_crystal_Å": 10.15, "shortest_contact_between_layers_Å": 4.79}, "ground_state": {"method": "r²SCAN+rVV10", "program": "dft", "energy_above_hull_meV_per_atom": 101, "magnetic_order": "none"}, "notes_on_the_results": {"notes": ["Those differ slightly, which adds to the error of any difference between the runs, and can by itself fail a check.", "Unlike the crystal, the free layer has moments, from a start with parallel spins, which alone was tried.", "The shortest contact between the crystal's layers is Sr–Sr, which may be partly a chemical bond, unlike those in the van der Waals crystals of our tests."]}, "run_times": {"this_property": ["r²SCAN+rVV10 single point (6 atoms, 1,372 k-points): 16 s on 4 vCPUs (AMD EPYC).", "r²SCAN+rVV10 single point (6 atoms, 1,372 k-points): 10 s on 16 vCPUs (AMD EPYC).", "r²SCAN+rVV10 single point, 4 runs (6 atoms, 196 k-points, cell with vacuum): from 12 s to 51 s (spin-polarised) on 4 vCPUs (AMD EPYC), summing to 2.5 min.", "r²SCAN+rVV10 relaxation in a fixed cell, 3 runs (6 atoms, 196 k-points, spin-polarised, cell with vacuum, 4 steps): 33 to 56 s each on 16 vCPUs (AMD EPYC), summing to 2.3 min.", "r²SCAN+rVV10 single point with band energies (6 atoms, 196 k-points, bands at 96 k-points, spin-polarised, cell with vacuum): 36 s on 16 vCPUs (AMD EPYC).", "Together these used 60 vCPU-minutes."]}}